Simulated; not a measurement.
{"formula": "Ca4PSe2Br", "space_group": "P2/m", "property": "refractive index and optical absorption", "method": {"name": "r²SCAN+rVV10 by independent particles, moved to HSE06's gap, without excitons, local fields, phonons or spin–orbit coupling", "program": "dft", "known_error": "In our tests on 54 crystals with direct gaps over 1.2 eV, it missed the refractive index measured below the gap by 3% on average, while Abbe numbers were about a quarter too high, and absorption near the edge was often only half the measured."}, "notes": ["The onsets share the error of HSE06's gap. In our tests on 150 semiconductors to which it gave 1 to 4 eV, HSE06 missed the measured gap by 0.3 eV on average, and was up to about 1 eV too narrow in ionic ones.", "The remaining notes are on the crystal's structure and ground state.", "The gap in r²SCAN+rVV10 is typically 20 to 30% too narrow, by our tests."], "caution": "Some of these results are doubtful; see the notes after them.", "values": {"refractive_index_at_long_wavelengths": 2.33, "electronic_permittivity": 5.45, "refractive_index_at_589_nm": 2.53, "refractive_index_at_589_nm_by_polarisation": {"along b": 2.49, "at 38° from c": 2.52, "at 19° from a": 2.58}, "birefringence_at_long_wavelengths": 0.045, "birefringence_at_589_nm": 0.092, "abbe_number": null, "onset_of_direct_absorption_at_1_per_μm_eV": 1.88, "onset_above_band_gap_eV": 0.23, "onset_of_direct_absorption_at_10_per_μm_eV": 3.13, "direct_absorption_at_589_nm_per_μm": 1.6, "efficiency_of_an_ideal_solar_cell_0.5_μm_thick_by_direct_absorption_percent": 21.9}, "structure": {"cell": {"a": 7.212, "b": 4.195, "c": 7.234, "beta": 108.8}, "sites": [["Ca", "2m", 0.2574, 0, 0.7741], ["Ca", "2n", 0.242, 0.5, 0.2309], ["P", "1a", 0, 0, 0], ["Se", "1e", 0.5, 0.5, 0], ["Se", "1g", 0.5, 0, 0.5], ["Br", "1f", 0, 0.5, 0.5]], "relaxed_in": "r²SCAN+rVV10", "starting_structure": "a calculated one from the Alexandria database"}, "ground_state": {"method": "r²SCAN+rVV10", "program": "dft", "energy_above_hull_meV_per_atom": 34, "magnetic_order": "none"}, "notes_on_the_results": {"notes": ["Every transition is moved up by 0.49 eV, which makes the least direct gap 1.65 eV, as in HSE06. That is also its band gap.", "The transition across r²SCAN+rVV10's least direct gap, at Γ, is weak: its Kane energy 2|p|²/m is 0.34 eV, as a mean over polarisations. The first transition at that point whose mean Kane energy is 1 eV or more lies 1.85 eV higher.", "Some polarisation reaches 1 per μm at 1.69 eV, and at 2.45 eV all of them do, a spread of 0.77 eV. The first polarisation lies along b and the last at 19° from c, 90° apart.", "Up to 9 eV, the mean ε₂, smoothed by 0.1 eV, has a peak of 7.1 at 5.9 eV.", "Light of 589 nm lies above the direct gap, so the index there is the real part of a complex one, which we haven't tested and which can change fast with the wavelength. The mean index rises by 0.1492 from 656 to 486 nm, for an Abbe number of 10.2, which doesn't count, since the crystal absorbs at or near those wavelengths.", "Sunlight (AM1.5G) offers 24.1 mA/cm² above the band gap of 1.65 eV, of which a film 500 nm thick on a mirror, with no reflection at its front, absorbs 17.7. With only the radiative loss of a perfect absorber with that gap, a film's efficiency would be 21.9%."]}, "run_times": {"this_property": ["HSE06 single point with band energies (8 atoms, 80 k-points, bands at 3 k-points): 19 s on 16 vCPUs (Intel Xeon).", "r²SCAN+rVV10 single point with independent-particle optics (8 atoms, 80 k-points, 100 bands, k·p interpolation between the k-points): 68 s on 4 vCPUs (Intel Xeon).", "r²SCAN+rVV10 single point with independent-particle optics (8 atoms, 80 k-points, 1 k-point for the optics, 33 empty bands): 28 s on 4 vCPUs (Intel Xeon).", "Together these used 11 vCPU-minutes."]}}